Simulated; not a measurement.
{"series": "a molecule that takes the H off one passivated site (at H165, a dangling bond on Ga, backed by three N) in a stack of HfO₂ on GaN(0001), by the molecule", "what_changes": "the molecule", "about": "These values are gathered from the members' own records, and the series may have further members that aren't given here. A pair of members is compared in the methods that have both. The methods disagree on it if two put it in opposite orders, each by more than any stated margin, and it's otherwise too close to tell if one is within that margin. Signs are counted likewise. A percentage is null where the mean size is within the margin. Agreement between methods doesn't show that they're right.", "quantities": [{"quantity": "the barrier from the start, in eV", "methods_and_checks": [{"for": ["HF"], "about": "Plane-wave PAW DFT, with waves that fade out about a cutoff of 510 eV and end at 561, the one k-point (¼, ¼, ¼) and 0.01 eV of Gaussian smearing. A learned potential proposed each route, and r²SCAN and HSE06 each relaxed its ends and its elastic band, unless a member's note says otherwise. The other hybrids are single points on HSE06's path, and the other functionals on r²SCAN's. Each member has its own lowest route, so the partner atoms can differ, as well as what the series changes. A route has a start and an end. Each is this route's own local minimum, with the reactants or the products side by side, and their lowest form can lie well under it. A site alone was relaxed once from the clean stack's structure, with no search for lower forms. Against 10 measured activation energies of H₂'s reaction with dangling bonds and of the H's loss, with zero-point terms, HSE06 was 0.35 eV off on average (16% of their size). That missed our marks, but beat predicting no change between like cases. The others' mean misses were: HISS 0.36 eV (17%), r²SCAN 0.39 eV (18%). At the Si and Ge of a channel, its barriers counted from H₂ in the gas were on average 0.33 eV too low (21%), and its energies to free an H atom 0.48 eV too high (18%). Some of the measured barriers count from H₂ dissolved in the oxide, which could move that first error by 0.1 eV (6%) either way. Those are all in Si, SiGe, SiC or SiO₂, and no other material's, passivant's or step's energy was checked."}, {"for": ["H₂", "H₂O"], "about": "Plane-wave PAW DFT, with waves that fade out about a cutoff of 510 eV and end at 561, the one k-point (¼, ¼, ¼) and 0.01 eV of Gaussian smearing. A learned potential proposed each route, and r²SCAN and HSE06 each relaxed its ends and its elastic band, unless a member's note says otherwise. The other hybrids are single points on HSE06's path, and the other functionals on r²SCAN's. Each member has its own lowest route, so the partner atoms can differ, as well as what the series changes. A route has a start and an end. Each is this route's own local minimum, with the reactants or the products side by side, and their lowest form can lie well under it. Against 10 measured activation energies of H₂'s reaction with dangling bonds and of the H's loss, with zero-point terms, HSE06 was 0.35 eV off on average (16% of their size). That missed our marks, but beat predicting no change between like cases. The others' mean misses were: HISS 0.36 eV (17%), r²SCAN 0.39 eV (18%). At the Si and Ge of a channel, its barriers counted from H₂ in the gas were on average 0.33 eV too low (21%), and its energies to free an H atom 0.48 eV too high (18%). Some of the measured barriers count from H₂ dissolved in the oxide, which could move that first error by 0.1 eV (6%) either way. Those are all in Si, SiGe, SiC or SiO₂, and no other material's, passivant's or step's energy was checked."}], "members": [{"member": "HF", "HSE06": 0.59, "HISS": 0.6, "r²SCAN": 0.65, "r²SCAN+rVV10": 0.67, "RPBE": 0.63}, {"member": "H₂", "HSE06": 1.48, "HISS": 1.56, "r²SCAN": 1.51, "r²SCAN+rVV10": 1.52, "RPBE": 1.49}, {"member": "H₂O", "note": "The two paths differ in whether Hf201–O210 changes, so some of the functionals' spread may come from that.", "HSE06": 1.35, "HISS": 1.47, "r²SCAN": 1.28, "r²SCAN+rVV10": 1.28, "RPBE": 1.13}], "agreement": {"margin": 0.05, "all methods": {"on_each_member's_sign": {"agree": 3, "disagree": 0}, "on_each_pair's_order": {"agree": 3, "disagree": 0}}, "HISS against HSE06": {"on_each_member's_sign": {"agree": 3, "disagree": 0}, "on_each_pair's_order": {"agree": 3, "disagree": 0}, "mean_difference": 0.07, "mean_absolute_difference_as_percent_of_the_mean_size": 6.1, "mean_absolute_difference_in_changes_between_members_as_percent_of_their_mean_size": 12.4}, "r²SCAN against HSE06": {"on_each_member's_sign": {"agree": 3, "disagree": 0}, "on_each_pair's_order": {"agree": 3, "disagree": 0}, "mean_difference": 0.00667, "mean_absolute_difference_as_percent_of_the_mean_size": 4.7, "mean_absolute_difference_in_changes_between_members_as_percent_of_their_mean_size": 14.6}, "r²SCAN+rVV10 against HSE06": {"on_each_member's_sign": {"agree": 3, "disagree": 0}, "on_each_pair's_order": {"agree": 3, "disagree": 0}, "mean_difference": 0.0167, "mean_absolute_difference_as_percent_of_the_mean_size": 5.6, "mean_absolute_difference_in_changes_between_members_as_percent_of_their_mean_size": 16.9}, "RPBE against HSE06": {"on_each_member's_sign": {"agree": 3, "disagree": 0}, "on_each_pair's_order": {"agree": 3, "disagree": 0}, "mean_difference": -0.0567, "mean_absolute_difference_as_percent_of_the_mean_size": 7.9, "mean_absolute_difference_in_changes_between_members_as_percent_of_their_mean_size": 29.2}}}, {"quantity": "the reverse barrier, in eV", "methods_and_checks": [{"for": ["HF"], "about": "Plane-wave PAW DFT, with waves that fade out about a cutoff of 510 eV and end at 561, the one k-point (¼, ¼, ¼) and 0.01 eV of Gaussian smearing. A learned potential proposed each route, and r²SCAN and HSE06 each relaxed its ends and its elastic band, unless a member's note says otherwise. The other hybrids are single points on HSE06's path, and the other functionals on r²SCAN's. Each member has its own lowest route, so the partner atoms can differ, as well as what the series changes. A route has a start and an end. Each is this route's own local minimum, with the reactants or the products side by side, and their lowest form can lie well under it. A site alone was relaxed once from the clean stack's structure, with no search for lower forms. Against 10 measured activation energies of H₂'s reaction with dangling bonds and of the H's loss, with zero-point terms, HSE06 was 0.35 eV off on average (16% of their size). That missed our marks, but beat predicting no change between like cases. The others' mean misses were: HISS 0.36 eV (17%), r²SCAN 0.39 eV (18%). At the Si and Ge of a channel, its barriers counted from H₂ in the gas were on average 0.33 eV too low (21%), and its energies to free an H atom 0.48 eV too high (18%). Some of the measured barriers count from H₂ dissolved in the oxide, which could move that first error by 0.1 eV (6%) either way. Those are all in Si, SiGe, SiC or SiO₂, and no other material's, passivant's or step's energy was checked."}, {"for": ["H₂", "H₂O"], "about": "Plane-wave PAW DFT, with waves that fade out about a cutoff of 510 eV and end at 561, the one k-point (¼, ¼, ¼) and 0.01 eV of Gaussian smearing. A learned potential proposed each route, and r²SCAN and HSE06 each relaxed its ends and its elastic band, unless a member's note says otherwise. The other hybrids are single points on HSE06's path, and the other functionals on r²SCAN's. Each member has its own lowest route, so the partner atoms can differ, as well as what the series changes. A route has a start and an end. Each is this route's own local minimum, with the reactants or the products side by side, and their lowest form can lie well under it. Against 10 measured activation energies of H₂'s reaction with dangling bonds and of the H's loss, with zero-point terms, HSE06 was 0.35 eV off on average (16% of their size). That missed our marks, but beat predicting no change between like cases. The others' mean misses were: HISS 0.36 eV (17%), r²SCAN 0.39 eV (18%). At the Si and Ge of a channel, its barriers counted from H₂ in the gas were on average 0.33 eV too low (21%), and its energies to free an H atom 0.48 eV too high (18%). Some of the measured barriers count from H₂ dissolved in the oxide, which could move that first error by 0.1 eV (6%) either way. Those are all in Si, SiGe, SiC or SiO₂, and no other material's, passivant's or step's energy was checked."}], "members": [{"member": "HF", "HSE06": 1.06, "HISS": 1.16, "r²SCAN": 1.14, "r²SCAN+rVV10": 1.15, "RPBE": 1.07}, {"member": "H₂", "HSE06": 1.48, "HISS": 1.56, "r²SCAN": 1.51, "r²SCAN+rVV10": 1.52, "RPBE": 1.49}, {"member": "H₂O", "note": "The two paths differ in whether Hf201–O210 changes, so some of the functionals' spread may come from that.", "HSE06": 1.32, "HISS": 1.49, "r²SCAN": 1.27, "r²SCAN+rVV10": 1.26, "RPBE": 1.1}], "agreement": {"margin": 0.05, "all methods": {"on_each_member's_sign": {"agree": 3, "disagree": 0}, "on_each_pair's_order": {"agree": 2, "disagree": 0, "too_close_to_tell": 1}}, "HISS against HSE06": {"on_each_member's_sign": {"agree": 3, "disagree": 0}, "on_each_pair's_order": {"agree": 3, "disagree": 0}, "mean_difference": 0.117, "mean_absolute_difference_as_percent_of_the_mean_size": 9.1, "mean_absolute_difference_in_changes_between_members_as_percent_of_their_mean_size": 21.4}, "r²SCAN against HSE06": {"on_each_member's_sign": {"agree": 3, "disagree": 0}, "on_each_pair's_order": {"agree": 3, "disagree": 0}, "mean_difference": 0.02, "mean_absolute_difference_as_percent_of_the_mean_size": 4.1, "mean_absolute_difference_in_changes_between_members_as_percent_of_their_mean_size": 31.0}, "r²SCAN+rVV10 against HSE06": {"on_each_member's_sign": {"agree": 3, "disagree": 0}, "on_each_pair's_order": {"agree": 3, "disagree": 0}, "mean_difference": 0.0233, "mean_absolute_difference_as_percent_of_the_mean_size": 4.9, "mean_absolute_difference_in_changes_between_members_as_percent_of_their_mean_size": 35.7}, "RPBE against HSE06": {"on_each_member's_sign": {"agree": 3, "disagree": 0}, "on_each_pair's_order": {"agree": 2, "disagree": 0, "too_close_to_tell": 1}, "mean_difference": -0.0667, "mean_absolute_difference_as_percent_of_the_mean_size": 6.2, "mean_absolute_difference_in_changes_between_members_as_percent_of_their_mean_size": 54.8}}}, {"quantity": "the reaction energy, in eV", "methods_and_checks": [{"for": ["HF"], "about": "Plane-wave PAW DFT, with waves that fade out about a cutoff of 510 eV and end at 561, the one k-point (¼, ¼, ¼) and 0.01 eV of Gaussian smearing. A learned potential proposed each route, and r²SCAN and HSE06 each relaxed its ends and its elastic band, unless a member's note says otherwise. The other hybrids are single points on HSE06's path, and the other functionals on r²SCAN's. Each member has its own lowest route, so the partner atoms can differ, as well as what the series changes. A route has a start and an end. Each is this route's own local minimum, with the reactants or the products side by side, and their lowest form can lie well under it. A site alone was relaxed once from the clean stack's structure, with no search for lower forms. Against 10 measured activation energies of H₂'s reaction with dangling bonds and of the H's loss, with zero-point terms, HSE06 was 0.35 eV off on average (16% of their size). That missed our marks, but beat predicting no change between like cases. The others' mean misses were: HISS 0.36 eV (17%), r²SCAN 0.39 eV (18%). At the Si and Ge of a channel, its barriers counted from H₂ in the gas were on average 0.33 eV too low (21%), and its energies to free an H atom 0.48 eV too high (18%). Some of the measured barriers count from H₂ dissolved in the oxide, which could move that first error by 0.1 eV (6%) either way. Those are all in Si, SiGe, SiC or SiO₂, and no other material's, passivant's or step's energy was checked."}, {"for": ["H₂", "H₂O"], "about": "Plane-wave PAW DFT, with waves that fade out about a cutoff of 510 eV and end at 561, the one k-point (¼, ¼, ¼) and 0.01 eV of Gaussian smearing. A learned potential proposed each route, and r²SCAN and HSE06 each relaxed its ends and its elastic band, unless a member's note says otherwise. The other hybrids are single points on HSE06's path, and the other functionals on r²SCAN's. Each member has its own lowest route, so the partner atoms can differ, as well as what the series changes. A route has a start and an end. Each is this route's own local minimum, with the reactants or the products side by side, and their lowest form can lie well under it. Against 10 measured activation energies of H₂'s reaction with dangling bonds and of the H's loss, with zero-point terms, HSE06 was 0.35 eV off on average (16% of their size). That missed our marks, but beat predicting no change between like cases. The others' mean misses were: HISS 0.36 eV (17%), r²SCAN 0.39 eV (18%). At the Si and Ge of a channel, its barriers counted from H₂ in the gas were on average 0.33 eV too low (21%), and its energies to free an H atom 0.48 eV too high (18%). Some of the measured barriers count from H₂ dissolved in the oxide, which could move that first error by 0.1 eV (6%) either way. Those are all in Si, SiGe, SiC or SiO₂, and no other material's, passivant's or step's energy was checked."}], "members": [{"member": "HF", "HSE06": -0.47, "HISS": -0.56, "r²SCAN": -0.49, "r²SCAN+rVV10": -0.47, "RPBE": -0.44}, {"member": "H₂", "HSE06": 0.0, "HISS": 0.0, "r²SCAN": 0.0, "r²SCAN+rVV10": 0.0, "RPBE": 0.0}, {"member": "H₂O", "note": "The two paths differ in whether Hf201–O210 changes, so some of the functionals' spread may come from that.", "HSE06": 0.03, "HISS": -0.02, "r²SCAN": 0.0, "r²SCAN+rVV10": 0.02, "RPBE": 0.03}], "agreement": {"margin": 0.05, "all methods": {"on_each_member's_sign": {"agree": 1, "disagree": 0, "too_close_to_tell": 2}, "on_each_pair's_order": {"agree": 2, "disagree": 0, "too_close_to_tell": 1}}, "HISS against HSE06": {"on_each_member's_sign": {"agree": 1, "disagree": 0, "too_close_to_tell": 2}, "on_each_pair's_order": {"agree": 2, "disagree": 0, "too_close_to_tell": 1}, "mean_difference": -0.0467, "mean_absolute_difference_as_percent_of_the_mean_size": 28.0, "mean_absolute_difference_in_changes_between_members_as_percent_of_their_mean_size": 18.0}, "r²SCAN against HSE06": {"on_each_member's_sign": {"agree": 1, "disagree": 0, "too_close_to_tell": 2}, "on_each_pair's_order": {"agree": 2, "disagree": 0, "too_close_to_tell": 1}, "mean_difference": -0.0167, "mean_absolute_difference_as_percent_of_the_mean_size": 10.0, "mean_absolute_difference_in_changes_between_members_as_percent_of_their_mean_size": 6.0}, "r²SCAN+rVV10 against HSE06": {"on_each_member's_sign": {"agree": 1, "disagree": 0, "too_close_to_tell": 2}, "on_each_pair's_order": {"agree": 2, "disagree": 0, "too_close_to_tell": 1}, "mean_difference": -0.00333, "mean_absolute_difference_as_percent_of_the_mean_size": 2.0, "mean_absolute_difference_in_changes_between_members_as_percent_of_their_mean_size": 2.0}, "RPBE against HSE06": {"on_each_member's_sign": {"agree": 1, "disagree": 0, "too_close_to_tell": 2}, "on_each_pair's_order": {"agree": 2, "disagree": 0, "too_close_to_tell": 1}, "mean_difference": 0.01, "mean_absolute_difference_as_percent_of_the_mean_size": 6.0, "mean_absolute_difference_in_changes_between_members_as_percent_of_their_mean_size": 6.0}}}, {"quantity": "the top's height over the separated reactants, with the site neutral, any molecule in the gas and any carrier at the band edge of GaN, in eV", "methods_and_checks": [{"for": ["HF"], "about": "Plane-wave PAW DFT, with waves that fade out about a cutoff of 510 eV and end at 561, the one k-point (¼, ¼, ¼) and 0.01 eV of Gaussian smearing. A learned potential proposed each route, and r²SCAN and HSE06 each relaxed its ends and its elastic band, unless a member's note says otherwise. The other hybrids are single points on HSE06's path, and the other functionals on r²SCAN's. Each member has its own lowest route, so the partner atoms can differ, as well as what the series changes. A route has a start and an end. Each is this route's own local minimum, with the reactants or the products side by side, and their lowest form can lie well under it. A site alone was relaxed once from the clean stack's structure, with no search for lower forms. Against 10 measured activation energies of H₂'s reaction with dangling bonds and of the H's loss, with zero-point terms, HSE06 was 0.35 eV off on average (16% of their size). That missed our marks, but beat predicting no change between like cases. The others' mean misses were: HISS 0.36 eV (17%), r²SCAN 0.39 eV (18%). At the Si and Ge of a channel, its barriers counted from H₂ in the gas were on average 0.33 eV too low (21%), and its energies to free an H atom 0.48 eV too high (18%). Some of the measured barriers count from H₂ dissolved in the oxide, which could move that first error by 0.1 eV (6%) either way. Those are all in Si, SiGe, SiC or SiO₂, and no other material's, passivant's or step's energy was checked."}, {"for": ["H₂", "H₂O"], "about": "Plane-wave PAW DFT, with waves that fade out about a cutoff of 510 eV and end at 561, the one k-point (¼, ¼, ¼) and 0.01 eV of Gaussian smearing. A learned potential proposed each route, and r²SCAN and HSE06 each relaxed its ends and its elastic band, unless a member's note says otherwise. The other hybrids are single points on HSE06's path, and the other functionals on r²SCAN's. Each member has its own lowest route, so the partner atoms can differ, as well as what the series changes. A route has a start and an end. Each is this route's own local minimum, with the reactants or the products side by side, and their lowest form can lie well under it. Against 10 measured activation energies of H₂'s reaction with dangling bonds and of the H's loss, with zero-point terms, HSE06 was 0.35 eV off on average (16% of their size). That missed our marks, but beat predicting no change between like cases. The others' mean misses were: HISS 0.36 eV (17%), r²SCAN 0.39 eV (18%). At the Si and Ge of a channel, its barriers counted from H₂ in the gas were on average 0.33 eV too low (21%), and its energies to free an H atom 0.48 eV too high (18%). Some of the measured barriers count from H₂ dissolved in the oxide, which could move that first error by 0.1 eV (6%) either way. Those are all in Si, SiGe, SiC or SiO₂, and no other material's, passivant's or step's energy was checked."}], "members": [{"member": "HF", "HSE06": 0.75, "HISS": 0.67, "r²SCAN": 0.52, "r²SCAN+rVV10": 0.32, "RPBE": 1.25}, {"member": "H₂", "HSE06": 2.04, "HISS": 2.05, "r²SCAN": 1.99, "r²SCAN+rVV10": 1.87, "RPBE": 2.39}, {"member": "H₂O", "note": "The two paths differ in whether Hf201–O210 changes, so some of the functionals' spread may come from that.", "HSE06": 1.4, "HISS": 1.38, "r²SCAN": 1.04, "r²SCAN+rVV10": 0.75, "RPBE": 1.84}], "agreement": {"margin": 0.05, "all methods": {"on_each_member's_sign": {"agree": 3, "disagree": 0}, "on_each_pair's_order": {"agree": 3, "disagree": 0}}, "HISS against HSE06": {"on_each_member's_sign": {"agree": 3, "disagree": 0}, "on_each_pair's_order": {"agree": 3, "disagree": 0}, "mean_difference": -0.03, "mean_absolute_difference_as_percent_of_the_mean_size": 2.6, "mean_absolute_difference_in_changes_between_members_as_percent_of_their_mean_size": 7.0}, "r²SCAN against HSE06": {"on_each_member's_sign": {"agree": 3, "disagree": 0}, "on_each_pair's_order": {"agree": 3, "disagree": 0}, "mean_difference": -0.213, "mean_absolute_difference_as_percent_of_the_mean_size": 15.3, "mean_absolute_difference_in_changes_between_members_as_percent_of_their_mean_size": 24.0}, "r²SCAN+rVV10 against HSE06": {"on_each_member's_sign": {"agree": 3, "disagree": 0}, "on_each_pair's_order": {"agree": 3, "disagree": 0}, "mean_difference": -0.417, "mean_absolute_difference_as_percent_of_the_mean_size": 29.8, "mean_absolute_difference_in_changes_between_members_as_percent_of_their_mean_size": 37.2}, "RPBE against HSE06": {"on_each_member's_sign": {"agree": 3, "disagree": 0}, "on_each_pair's_order": {"agree": 3, "disagree": 0}, "mean_difference": 0.43, "mean_absolute_difference_as_percent_of_the_mean_size": 30.8, "mean_absolute_difference_in_changes_between_members_as_percent_of_their_mean_size": 11.6}}}]}